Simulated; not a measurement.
{"step": "CH3CH2CH2C* → CH3CH2CHC* + H*", "face": "Rh(111)", "about": "Part of a network of reactions for the thermal atomic layer deposition of Rh on itself. The slab was cut from the crystal at rev-vdW-DF2's lattice (a = 3.811 Å), and is 6.6 Å thick, with its lowest 50% of atoms held. In rev-vdW-DF2's tests of this slab with Cl, CO and an adatom, a finer k-mesh than the energies' moved an energy of adsorption by up to 0.01 eV (0.6%), a wider cell (where the site was the same) by 0.04 eV (2.1%), and more held layers by 0.06 eV (3.0%), where the percentages are of those energies' mean size. The clean slab has no moment in rev-vdW-DF2, but r²SCAN+rVV10 has a magnetic state that is 3 meV an atom lower, which isn't used.", "method": "Plane-wave PAW DFT in our DFT code. rev-vdW-DF2 made the structures and vibrations, from starts that learned potentials proposed, and r²SCAN+rVV10, optB88-vdW and RPBE are single points on those structures. optB88-vdW is close kin to rev-vdW-DF2, so their agreement shows little, and RPBE has no dispersion, so it binds large fragments too weakly. A star marks what is adsorbed. Each fragment is alone in its cell on a clean face, where a film that grows is crowded and rough. Energies are electronic, with no zero-point energy unless they say so. The slab is Rh64, with its lowest 32 atoms held, in a cell of 1.01 nm² by 25 Å, with a dipole correction. Its k-mesh is 2×2 shifted for structures and 3×3 shifted for energies, which are extrapolated from a Gaussian smearing of 0.2 eV. Each energy had a search for lower electronic states. rev-vdW-DF2's also tested for a magnet, and the other methods have spin only where it found one. Wavenumbers are with the slab held still, so by the reduced mass the stretch of a bond to one of its atoms is too low, by up to about half where that atom is much the lighter. Reactants and products are each at their lowest found, and apart, from runs that aren't among those timed here. Atoms count as bonded within 1.22 times the sum of their covalent radii plus 0.1 Å, and hollows of different stacking aren't told apart.", "search": "The learned potential PET-MAD began 18 scans and 40 guesses with the bonds half made, and refined the lowest, which it also tried at 24 other places. Another learned potential climbed from 32 copies of the lowest tops. DFT tried 3 of the lowest paths, and a lower one may exist. Moves between sites and conformers are taken to be faster than the step. One calculator jumped between all these structures, which is the likely cause of any warning on its trajectory's energy.", "known_errors": ["Against 15 barriers of small molecules on Ru, Rh, Ir and NiAl, derived from measurements (three are those of functionals that match molecular beams, one of them RPBE), the mean absolute error was 0.41 eV (46% of the mean size) in rev-vdW-DF2, 0.50 (55%) in r²SCAN+rVV10, 0.35 (39%) in optB88-vdW and 0.16 (18%) in RPBE. On average rev-vdW-DF2 put the 7 from the gas 0.56 eV (77%) too low, the 5 splittings on the surface 0.29 eV (31%) too low and the 3 recombinations 0.28 eV (22%) too high. In rev-vdW-DF2, 29 differences between them of over 0.2 eV (0.87 on average) were 58% off, and 86% had the right sign. So rev-vdW-DF2 missed our pass mark (0.2 eV and 25%, with differences under 50% off and 85% right in sign). RPBE met it. Trends between faces are barely tested. No measured case had a halogen, a precursor or a large ligand, or was on Mo or a silicide.", "A random 162 steps were searched again on PET-MAD alone, about three times as hard and from another seed. In rev-vdW-DF2 its top was over 0.1 eV lower (about 14% of a typical barrier) in 24, and that much higher in 11. Only 10 of the lower ones were converged saddles that lead to the products, and those were at most 0.5 eV lower.", "As a test of the program alone, VASP made r²SCAN+rVV10 single points on the same structures for 1099 steps of smaller fragments without spin. Its barriers differed from our DFT code's by a mean 0.004 eV (0.6% of their mean size), and by at most 0.03."], "outcome": "The top is a saddle that was converged on DFT's forces, with a negative curvature along its mode. DFT relaxations from its two sides gave the structures before and after it. Those could stop at 0.05 eV/Å, so either may be a shelf and no true minimum.", "top_above_the_reactants_eV": {"rev-vdW-DF2": 0.71, "r²SCAN+rVV10": 0.68, "optB88-vdW": 0.8, "RPBE": 0.84, "range": "0.16 eV, 21% of their mean size (0.12 eV without RPBE)"}, "reaction_energy_eV": {"rev-vdW-DF2": 0.04, "r²SCAN+rVV10": -0.04, "optB88-vdW": 0.12, "RPBE": 0.22, "range": "0.26 eV, 248% of their mean size (0.16 eV without RPBE)", "signs": "differ"}, "rates": {"about": "By transition-state theory, at kT/h over the highest in free energy of the top and the two sides, with no tunnelling, diffusion or count of equivalent paths. Where two fragments meet, a constant is per site, and is to be multiplied by both coverages. The adsorbate's atoms vibrate harmonically on a rigid slab, with imaginary modes and those under 50 cm⁻¹ raised to that, which understates the entropy of what is loosely bound.", "°C": [200, 300, 400], "forward": {"rev-vdW-DF2_zero_point_change_to_the_top_eV": -0.14, "rev-vdW-DF2_prefactor_over_the_top_at_300_°C_per_s": "6.3e+12", "log10_rate_constant_per_s": {"rev-vdW-DF2": [6.7, 7.8, 8.6], "r²SCAN+rVV10": [7.0, 8.1, 8.8], "optB88-vdW": [5.6, 6.9, 7.9], "RPBE": [5.3, 6.7, 7.6], "range": [1.7, 1.4, 1.2], "range_without_RPBE": [1.4, 1.2, 0.9]}}, "backward": {"rev-vdW-DF2_zero_point_change_to_the_top_eV": 0.01, "rev-vdW-DF2_prefactor_over_the_top_at_300_°C_per_s": "1.0e+13", "log10_rate_constant_per_s": {"rev-vdW-DF2": [5.7, 7.1, 8.0], "r²SCAN+rVV10": [5.2, 6.6, 7.6], "optB88-vdW": [5.6, 6.9, 7.9], "RPBE": [6.3, 7.5, 8.4], "range": [1.1, 0.9, 0.8], "range_without_RPBE": [0.5, 0.5, 0.4]}}}, "in_rev-vdW-DF2": {"apart": {"CH3CH2CH2C*": "C to 3 Rh", "CH3CH2CHC*": "C to 3 Rh; C to 1 Rh", "H*": "H to 3 Rh"}, "along_the_path": {"before": {"eV_against_the_top_on_the_structures_mesh": -0.68, "parting_C2–H3_Å": 1.11, "bonded": "C to 3 Rh"}, "top": {"eV_against_the_top_on_the_structures_mesh": 0.0, "parting_C2–H3_Å": 1.59, "bonded": "C to 3 Rh; C to 1 Rh; H to 1 Rh"}, "after": {"eV_against_the_top_on_the_structures_mesh": -0.59, "parting_C2–H3_Å": 2.7, "bonded": "C to 3 Rh; C to 1 Rh; H to 3 Rh"}}, "at_the_top": {"bonds_to_the_slab_Å": {"C1–Rh(s)": [1.96, 1.96, 2.04], "C2–Rh(s)": [2.28], "H3–Rh(s)": [1.64]}, "own_bonds_Å": {"C1–C2": 1.44, "C2–C5": 1.52, "C5–C8": 1.52}, "bader_charge_e": -0.2, "bader_charges_e": {"C1": -0.34, "C2": -0.04, "C5": 0.06, "C8": 0.03}, "work_function_eV": {"clean": 5.43, "with_it": 4.67}, "d_band_centre_of_the_bonded_atoms_when_clean_eV": -1.77, "largest_move_of_a_slab_atom_Å": 0.16, "wavenumbers_cm-1": "831i 62 67 119 201 233 272 339 448 459 532 606 761 866 990 1021 1060 1079 1175 1224 1265 1324 1362 1403 1441 1443 1820 2890 2921 2929 2980 2989 3018", "structure_Å": "C1 0.00 0.00 1.25; C2 0.86 -0.49 2.30; H3 2.19 -1.02 1.62; H4 1.43 0.28 2.83; C5 0.46 -1.68 3.16; H6 -0.15 -2.37 2.55; H7 -0.21 -1.28 3.95; C8 1.65 -2.40 3.79; H9 1.30 -3.20 4.46; H10 2.28 -1.71 4.38; H11 2.28 -2.86 3.01; Rh(s) -1.32 -0.83 0.08; Rh(s) 1.49 -0.85 0.14; Rh(s) 0.07 1.58 0.09"}}, "run_times": ["a search for a fragment's poses with the learned potential PET-MAD (75 atoms): 337 s on 16 vCPUs (AMD EPYC).", "a search for a step's saddles with the learned potential PET-MAD (75 atoms): 424 s on 16 vCPUs (AMD EPYC).", "rev-vdW-DF2 search for a saddle and its ends in our DFT code, with the learned potential PET-MAD choosing the steps (75 atoms): 796 s on 16 vCPUs (AMD EPYC).", "rev-vdW-DF2 relaxation of a slab in our DFT code (64 atoms): 27 s on 16 vCPUs (AMD EPYC).", "rev-vdW-DF2 single point on a slab in our DFT code, with a search for lower electronic states, 3 runs (64 to 75 atoms): 18 to 305 s each on 16 vCPUs (AMD EPYC).", "r²SCAN+rVV10 single point on a slab in our DFT code, with a search for lower electronic states, 2 runs (64 to 75 atoms): 101 to 183 s each on 16 vCPUs (AMD EPYC).", "optB88-vdW single point on a slab in our DFT code, with a search for lower electronic states, 2 runs (64 to 75 atoms): 40 to 45 s each on 16 vCPUs (AMD EPYC).", "RPBE single point on a slab in our DFT code, with a search for lower electronic states, 2 runs (64 to 75 atoms): 29 to 38 s each on 16 vCPUs (AMD EPYC).", "searches for saddles and their ends with a learned potential, and not DFT (75 atoms): 21 s on one shared H100.", "rev-vdW-DF2 force constants of an adsorbate by finite differences in our DFT code, 2 runs (75 atoms): 476 to 638 s each on 16 vCPUs (AMD EPYC)."]}